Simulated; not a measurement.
{"formula": "ScZr2Se", "space_group": "Cmcm", "property": "Bader charges", "method": {"name": "r²SCAN, with Bader's analysis of the density", "program": "our DFT code", "known_error": "In our tests on over 100 crystals, our DFT code's and VASP's mean charges of an element differed by 0.01 e in the median, and by about 0.3 e at most, in perchlorates, where our DFT code's match a calculation with all the electrons."}, "notes": ["A Bader charge is not an oxidation state: in a salt it's usually smaller, and in an alloy it also counts how the atoms share the space.", "Our own script averages the atoms' charges, and gives any maximum of the density on a bond between two like atoms of a non-metal or metalloid to those atoms.", "Electrons between the atoms, as in an electride, count as an atom's unless the density has a maximum there."], "caution": "The crystal's structure or ground state is in some doubt; see the notes after the results.", "structure": {"cell": {"a": 3.514, "b": 10.597, "c": 9.043}, "sites": [["Sc", "4c", 0, 0.0638, 0.25], ["Zr", "8f", 0, 0.3662, 0.0388], ["Se", "4c", 0, 0.7727, 0.25]], "relaxed_in": "r²SCAN", "starting_structure": "a calculated one from the Alexandria database"}, "values": {"mean_charges_e": {"Sc": 1.28, "Zr": 0.15, "Se": -1.59}, "mean_basin_volumes_Å3": {"Sc": 13.3, "Zr": 23.2, "Se": 24.5}}, "ground_state": {"method": "r²SCAN", "program": "our DFT code", "energy_above_hull_meV_per_atom": 103, "magnetic_order": "antiferromagnetic", "kind_of_order_is_decided_in_this_method": false}, "notes_on_the_results": {"notes": ["The remaining notes are on the crystal's structure and ground state.", "The magnetic order is undecided, since the lowest states are too close to rank with confidence. Only some starts reach its moments, and DFT often gives such a metal moments that the real one lacks, so this one's may not be real."]}, "run_times": {"this_property": ["Our DFT code, r²SCAN single point with Bader charges (16 atoms, 288 k-points, spin-polarised): 2.4 min on 16 vCPUs (Intel Xeon)."]}}